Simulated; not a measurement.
{"formula": "C13H11N3O", "space_group": "P-1", "property": "spin–orbit splittings at the band edges", "method": {"name": "r²SCAN with spin–orbit coupling", "program": "dft", "known_error": "In our tests on 11 semiconductors with no atom heavier than tellurium, r²SCAN's split-off energies were typically 5% under the measured ones (in Carrier and Wei, arXiv:cond-mat/0403409), while its gaps are usually too narrow, and its spin splittings have had only one test against measurement (Sakano et al., arXiv:1205.3005)."}, "notes": ["The bands, and so the gap, were made self-consistent with spin–orbit coupling, with no atom moved.", "The crystal has an inversion, which with time reversal keeps every level twofold, so no band's spins are split.", "Coordinates of k are in the reciprocal axes of the conventional cell.", "The remaining notes are on the crystal's structure and ground state.", "In a crystal of molecules, the gap in r²SCAN+rVV10 was typically 35 to 45% narrower than by G₀W₀ in our tests."], "structure": {"cell": {"a": 6.581, "b": 6.687, "c": 13.063, "alpha": 81.61, "beta": 84.72, "gamma": 66.98}, "sites": [["C", "2i", -0.0029, 0.3927, 0.3571], ["C", "2i", 0.0115, 0.1206, 0.1928], ["C", "2i", 0.0617, 0.2242, 0.009], ["C", "2i", 0.1145, 0.0203, 0.2937], ["C", "2i", 0.1124, 0.1489, 0.3699], ["C", "2i", 0.1479, 0.1251, 0.1049], ["C", "2i", 0.1725, 0.671, 1.0019], ["C", "2i", 0.2009, 0.2342, 0.9212], ["C", "2i", 0.2156, 0.7885, 0.8186], ["C", "2i", 0.2297, 0.7949, 0.311], ["C", "2i", 0.2287, 0.0393, 0.4588], ["C", "2i", 0.3354, 0.7034, 0.4035], ["C", "2i", 0.3807, 0.8005, 0.735], ["H", "2i", 0.0238, 0.4645, 0.279], ["H", "2i", 0.0554, 0.4638, 0.4124], ["H", "2i", 0.1817, 0.5569, 0.6298], ["H", "2i", 0.2371, 0.6942, 0.2517], ["H", "2i", 0.2354, 0.1337, 0.5187], ["H", "2i", 0.3257, 0.0494, 0.1123], ["H", "2i", 0.3319, 0.7909, 0.659], ["H", "2i", 0.3959, 0.959, 0.7318], ["H", "2i", 0.4231, 0.5273, 0.4198], ["H", "2i", 0.4656, 0.6049, 0.9175], ["H", "2i", 0.4573, 0.3272, 0.2486], ["O", "2i", 0.2651, 0.5658, 0.0829], ["N", "2i", 0.2956, 0.6927, 0.9128], ["N", "2i", 0.3173, 0.2435, 0.85], ["N", "2i", 0.3367, 0.8232, 0.4766]], "relaxed_in": "r²SCAN+rVV10", "starting_structure": "a measured one from the Crystallography Open Database"}, "values": {"r²SCAN_gap_without_the_coupling_eV": 2.83, "r²SCAN_gap_with_the_coupling_eV": 2.83, "valence_top_at": "zone-boundary point k = (0, 0, 0.5)", "conduction_bottom_at": "zone-boundary point k = (0.5, 0, 0.5)", "valence_spin_splitting_meV": 0, "valence_spin_splitting_coefficient_α_eV_Å": 0, "conduction_spin_splitting_meV": 0, "conduction_spin_splitting_coefficient_α_eV_Å": 0}, "ground_state": {"method": "r²SCAN+rVV10", "program": "dft", "energy_above_hull_meV_per_atom": 202, "magnetic_order": "none"}, "notes_on_the_results": {"notes": ["Without the coupling, neither edge is a threefold level that lies clear of the other bands, so no split-off energy is given."]}, "run_times": {"this_property": ["r²SCAN single point, 2 runs (56 atoms): 6 s (24 k-points) and 21 s (90 k-points) on 16 vCPUs.", "r²SCAN single point with band energies, 3 runs (56 atoms, 24 k-points): from 11 s (bands at 30 k-points) to 18 s (bands at 88 k-points) on 16 vCPUs (AMD EPYC), summing to 41 s.", "r²SCAN+SOC single point with band energies (56 atoms, 24 k-points, with a search for the band edges over many further k-points): 23 s on 16 vCPUs (AMD EPYC).", "Together these used 24 vCPU-minutes."]}}